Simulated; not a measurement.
{"material": "ScB₁₂ on InP(110)", "family": "metallic compounds on III–V and II–VI semiconductors", "design": {"semiconductor": "InP", "face": "(110)", "contact": "ScB12"}, "name": "ScB₁₂ on InP(110)", "semiconductor": "InP", "semiconductor_face": "(110)", "contact": "ScB12", "contact_structure": "relaxed from COD 1511397", "contact_space_group": "Fm-3m", "spin": "none, so any magnetic order is left out", "terminating_element": null, "segregated_element": null, "method": "Periodic cells of alternating semiconductor and contact, each with two interfaces and its own orientation of the contact, which takes the strain. The learned potential PET-MAD chose each cell's endings and arrangement. Our DFT code then relaxed all but the semiconductor's middle in r²SCAN (PAW, 480 eV). A barrier joins r²SCAN's Fermi level to the bulk's HSE06 band edges through the electrostatic potential in that middle, with spin–orbit coupling in the valence edge. It and the interface energy are means of the cell's two interfaces. The interface energy is against the bulk semiconductor and the strained contact, whose strain energy is the learned potential's, at the chemical potentials given, which are in the middle of any range that is left free, and against the pure element for any added atoms. That with no reservoir has each cell at the potentials that favour it least, of those that the two crystals allow. A relaxation has settled once its forces are under 0.12 eV/Å and the next step promises under 0.03 eV, or once they are under 0.35 eV/Å and two steps have gained under 0.03 eV.", "check_against_measurements": {"summary": "This method failed its comparison with measurements on such contacts. Against 47 published barriers of cleanly laid contacts on III–V crystals, nearly all pure metals and two on an antimony-covered face, it was 0.30 eV off (root mean square), and 0.19 eV too low on average. The difference between two contacts on one crystal was 0.22 eV off, which is worse than the 0.17 eV of predicting none, though the difference between two semiconductors under one metal did beat that. These compounds, the ordered alloys and interface energies are unchecked. So these values are this method's, and aren't known to be a real contact's.", "properties": {}}, "notes": ["with one cell, the barrier is that of the arrangement found, and another search could give a different one", "every interface is clean and at 0 K; the search lets the outer 3 to 4 Å of each crystal mix, which for a reactive metal can take up most or all of the contact, as that may be only 11 Å thick", "the search is short and can miss the lowest arrangement, and the barriers have no image lowering or band bending", "the k-mesh is shifted to leave out the zone's centre, so states at a band's very edge aren't sampled; a negative barrier means that the Fermi level lies in the band, and its size is rough", "VASP supplied the band edges' small steps from the k-mesh to the true extrema, and the spin–orbit shift"], "caution": "Some of these results are doubtful; see the notes after them.", "electron_barrier_eV": -0.21, "hole_barrier_eV": 1.54, "hse06_band_gap_eV": 1.34, "interface_energy_J_per_m2": 1.63, "interface_energy_with_no_reservoir_J_per_m2": 2.21, "values_are": "means over the cells", "cells_without_a_result": 0, "barrier_standard_error_eV": 0.14, "barrier_standard_error_is": "from the 0.14 eV by which such a contact's cells usually scatter", "chemical_potentials_against_the_elements_eV": {"In": -0.38, "P": -0.38, "Sc": -1.49, "B": -0.12}, "cells": [{"contact_face": "(110)", "contact_strains_percent": [-2.3, -2.3], "area_angstrom2": 73.9, "formula": "B104In38P39Sc12", "electron_barrier_eV": -0.21, "hole_barrier_eV": 1.54, "interface_energy_J_per_m2": 1.63, "rough_electron_barriers_at_the_semiconductors_upper_and_lower_faces_from_the_field_in_its_middle_eV": [-0.09, -0.32], "k_mesh": [4, 4, 1], "largest_force_eV_per_angstrom": 0.097, "relaxation_settled": true, "thickest_mixed_layer_angstrom": 1.1, "contact_atoms": 116, "contact_atoms_over_3.6_angstrom_from_the_semiconductors": 69, "structure_from_the_learned_potential": {"lattice_angstrom": [[4.174, 5.904, 0.0], [-8.349, 5.904, 0.0], [-0.924, -3.124, 39.041]], "species": ["B", "B", "B", "B", "B", "B", "B", "B", "B", "B", "B", "B", "B", "B", "B", "B", "B", "B", "B", "B", "Sc", "Sc", "B", "B", "B", "B", "B", "B", "B", "B", "B", "B", "Sc", "In", "P", "In", "P", "In", "P", "P", "P", "In", "In", "In", "P", "P", "P", "P", "In", "In", "In", "In", "In", "In", "P", "P", "P", "In", "In", "In", "P", "P", "P", "In", "In", "In", "P", "P", "P", "In", "In", "In", "P", "P", "P", "In", "In", "In", "P", "P", "P", "In", "In", "In", "P", "P", "P", "In", "P", "In", "In", "P", "P", "In", "P", "In", "P", "P", "In", "P", "In", "In", "P", "In", "P", "In", "In", "Sc", "P", "P", "P", "Sc", "Sc", "B", "B", "B", "B", "B", "B", "B", "B", "B", "B", "B", "B", "B", "B", "B", "B", "B", "B", "B", "B", "B", "B", "Sc", "B", "B", "B", "B", "Sc", "B", "B", "B", "B", "B", "B", "B", "B", "B", "B", "B", "B", "B", "B", "B", "B", "B", "B", "B", "B", "Sc", "Sc", "B", "B", "B", "B", "B", "B", "B", "B", "B", "B", "B", "B", "B", "B", "B", "B", "B", "B", "B", "B", "B", "B", "B", "B", "Sc", "Sc", "B", "B", "B", "B"], "cartesian_positions_angstrom": [[-1.763, 9.436, -15.603], [2.655, 6.347, -15.808], [-5.382, 9.328, -15.827], [-1.565, 3.232, -15.767], [-2.897, 4.307, -15.66], [-1.452, 6.325, -15.613], [0.014, 5.418, -15.645], [-7.047, 7.056, -15.711], [-4.293, 7.982, -15.445], [-5.401, 6.45, -15.442], [-4.277, 3.783, -14.851], [-1.408, 7.807, -14.807], [-5.453, 4.944, -14.653], [-2.899, 8.507, -14.593], [2.944, 4.936, -14.909], [-1.413, 4.746, -14.786], [-5.922, 8.0, -14.777], [1.366, 6.02, -14.717], [-0.093, 0.586, -14.816], [-1.563, 1.808, -14.716], [-3.346, 6.105, -14.113], [0.494, 3.407, -14.107], [-0.151, 8.375, -13.717], [-2.604, 10.081, -13.926], [1.202, 7.379, -13.541], [-4.088, 11.017, -13.648], [2.823, 4.198, -13.377], [-4.962, 4.086, -13.241], [-1.814, 8.4, -13.171], [-1.435, 4.271, -13.171], [-5.899, 8.526, -13.101], [-1.771, 2.642, -13.085], [-3.91, 9.168, -11.999], [-0.125, 5.544, -11.765], [-2.158, 7.282, -11.538], [-0.012, 0.313, -11.597], [1.968, 7.359, -11.536], [-4.394, 5.523, -11.426], [-6.139, 7.512, -11.487], [-4.118, 10.401, -9.524], [-0.02, 4.474, -9.403], [-2.096, 2.962, -9.42], [-2.066, 8.804, -9.348], [2.068, 3.053, -9.375], [-4.184, 4.392, -9.235], [2.098, 7.365, -7.345], [-6.257, 7.419, -7.344], [-2.086, 7.355, -7.3], [0.014, 5.89, -7.293], [-8.33, 5.916, -7.302], [-4.194, 5.946, -7.231], [-2.087, 8.855, -5.218], [-6.262, 8.855, -5.218], [-2.087, 2.952, -5.218], [-4.174, 4.428, -5.218], [-4.174, 10.331, -5.218], [0.0, 4.428, -5.218], [-4.174, 5.904, -3.131], [-4.174, 11.807, -3.131], [0.0, 5.904, -3.131], [-2.087, 7.38, -3.131], [-6.262, 7.38, -3.131], [2.087, 7.38, -3.131], [-2.087, 8.855, -1.044], [-6.262, 8.855, -1.044], [-2.087, 2.952, -1.044], [-4.174, 4.428, -1.044], [-4.174, 10.331, -1.044], [0.0, 4.428, -1.044], [-4.174, 5.904, 1.044], [-8.349, 5.904, 1.044], [0.0, 5.904, 1.044], [-2.087, 7.38, 1.044], [-6.262, 7.38, 1.044], [2.087, 7.38, 1.044], [-2.087, 8.855, 3.131], [-6.262, 8.855, 3.131], [-2.087, 2.952, 3.131], [-4.174, 4.428, 3.131], [-4.174, 10.331, 3.131], [0.0, 4.428, 3.131], [-4.174, 5.904, 5.218], [-8.349, 5.904, 5.218], [0.0, 5.904, 5.218], [-2.087, 7.38, 5.218], [-6.262, 7.38, 5.218], [2.087, 7.38, 5.218], [-2.109, 8.904, 7.258], [0.011, 4.384, 7.258], [-2.095, 2.949, 7.29], [-6.25, 8.83, 7.316], [-4.2, 10.359, 7.342], [-4.174, 4.438, 7.352], [-0.018, 5.955, 9.232], [-2.081, 7.397, 9.305], [-4.173, 5.916, 9.447], [2.09, 7.364, 9.403], [-6.275, 7.346, 9.444], [-4.167, 11.738, 9.503], [-0.065, 4.375, 11.222], [-2.251, 3.059, 11.366], [-6.24, 8.829, 11.518], [-4.075, 10.196, 11.539], [-1.987, 8.408, 11.67], [-4.223, 4.705, 11.766], [-6.508, 5.132, 13.255], [0.727, 5.404, 13.332], [-2.461, 6.017, 13.426], [-2.366, 1.691, 13.482], [-7.039, 7.619, 13.675], [-4.081, 7.589, 14.566], [-4.458, 3.173, 14.772], [3.711, 6.08, 14.815], [-0.973, 5.082, 15.072], [0.373, 4.095, 15.213], [0.362, 2.444, 15.311], [-2.544, 4.626, 15.393], [-0.997, 6.744, 15.419], [1.973, 4.665, 15.363], [-2.478, 1.78, 15.392], [-2.333, 7.717, 15.457], [-3.89, 5.645, 15.473], [-6.815, 4.811, 15.576], [-6.361, 7.664, 15.56], [-5.149, 9.342, 15.613], [1.612, 3.241, 16.307], [-1.042, 2.076, 16.239], [-2.373, 6.123, 16.402], [1.852, 6.186, 16.259], [0.335, 7.184, 16.361], [-2.25, 9.196, 16.288], [-2.492, 3.22, 16.354], [-5.24, 5.015, 16.29], [-6.449, 6.231, 16.507], [-3.823, 9.899, 16.545], [-4.464, 7.587, 17.315], [-8.002, 5.665, 17.145], [-1.02, 0.719, 17.312], [-3.879, 2.756, 17.345], [-5.222, 3.72, 17.475], [-0.472, 4.775, 17.47], [-2.362, 6.115, 18.131], [1.803, 3.159, 18.027], [-1.005, 2.335, 18.019], [-5.208, 5.361, 18.027], [0.293, 7.155, 18.165], [-3.797, 10.27, 18.275], [1.639, 6.097, 18.031], [-2.603, 9.048, 18.014], [-2.45, 3.262, 18.148], [-6.757, 6.088, 18.258], [-2.394, 1.716, 18.973], [-6.366, 4.517, 19.026], [-3.858, 5.78, 18.966], [0.331, 2.859, 18.89], [-2.55, 7.634, 18.963], [1.591, 4.648, 18.878], [-1.04, 6.744, 19.091], [-5.216, 9.728, 19.021], [-2.511, 4.65, 19.08], [-6.71, 7.598, 19.012], [-0.409, 0.315, 19.764], [-4.385, 3.117, 19.89], [-3.876, 7.187, 19.954], [0.312, 4.22, 19.975], [-1.051, 5.18, 19.885], [-5.228, 8.139, 19.861], [-6.382, 4.521, 20.782], [-2.463, 1.768, 20.693], [-1.059, 6.581, 20.878], [-5.143, 9.654, 20.744], [-3.895, 5.648, 20.775], [0.31, 2.607, 20.64], [-2.388, 4.719, 20.871], [-6.635, 7.562, 20.742], [-2.424, 7.698, 20.78], [1.854, 4.763, 20.612], [-2.585, 6.252, 21.724], [1.698, 3.254, 21.546], [-3.783, 10.212, 21.58], [0.39, 6.994, 21.653], [-6.728, 6.063, 21.536], [-2.299, 3.232, 21.67], [-5.194, 5.31, 21.813], [-0.984, 2.044, 21.564], [-2.523, 9.044, 21.799], [1.962, 6.183, 21.519], [-0.335, 4.657, 22.467], [-4.633, 7.749, 22.245], [-7.908, 5.605, 22.784], [-3.775, 2.68, 22.413], [-5.148, 3.654, 22.352], [-0.954, 0.694, 22.691]]}, "structure_relaxed_in_r2scan": {"lattice_angstrom": [[4.174, 5.904, 0.0], [-8.349, 5.904, 0.0], [-0.836, -3.259, 39.079]], "species": ["B", "B", "B", "B", "B", "B", "B", "B", "B", "B", "B", "B", "B", "B", "B", "B", "B", "B", "B", "B", "Sc", "Sc", "B", "B", "B", "B", "B", "B", "B", "B", "B", "B", "Sc", "In", "P", "In", "P", "In", "P", "P", "P", "In", "In", "In", "P", "P", "P", "P", "In", "In", "In", "In", "In", "In", "P", "P", "P", "In", "In", "In", "P", "P", "P", "In", "In", "In", "P", "P", "P", "In", "In", "In", "P", "P", "P", "In", "In", "In", "P", "P", "P", "In", "In", "In", "P", "P", "P", "In", "P", "In", "In", "P", "P", "In", "P", "In", "P", "P", "In", "P", "In", "In", "P", "In", "P", "In", "In", "Sc", "P", "P", "P", "Sc", "Sc", "B", "B", "B", "B", "B", "B", "B", "B", "B", "B", "B", "B", "B", "B", "B", "B", "B", "B", "B", "B", "B", "B", "Sc", "B", "B", "B", "B", "Sc", "B", "B", "B", "B", "B", "B", "B", "B", "B", "B", "B", "B", "B", "B", "B", "B", "B", "B", "B", "B", "Sc", "Sc", "B", "B", "B", "B", "B", "B", "B", "B", "B", "B", "B", "B", "B", "B", "B", "B", "B", "B", "B", "B", "B", "B", "B", "B", "Sc", "Sc", "B", "B", "B", "B"], "cartesian_positions_angstrom": [[-1.534, 9.295, -15.733], [2.663, 6.379, -15.772], [-5.4, 9.361, -15.85], [-1.469, 3.263, -15.707], [-2.852, 4.302, -15.758], [-1.441, 6.312, -15.685], [0.009, 5.384, -15.646], [-7.062, 7.092, -15.737], [-4.305, 8.064, -15.478], [-5.454, 6.464, -15.469], [-4.208, 3.869, -14.88], [-1.457, 7.738, -14.819], [-5.482, 4.912, -14.748], [-2.87, 8.56, -14.687], [2.915, 4.96, -14.906], [-1.425, 4.78, -14.814], [-5.929, 8.034, -14.788], [1.336, 5.927, -14.744], [-0.088, 0.63, -14.791], [-1.39, 1.886, -14.691], [-3.366, 6.142, -14.175], [0.459, 3.467, -14.126], [-0.158, 8.399, -13.834], [-2.591, 10.098, -13.833], [1.23, 7.388, -13.767], [-4.097, 11.007, -13.628], [2.826, 4.204, -13.395], [-4.968, 4.109, -13.308], [-1.83, 8.442, -13.225], [-1.509, 4.316, -13.201], [-5.904, 8.54, -13.108], [-1.879, 2.658, -13.083], [-3.963, 9.191, -11.98], [-0.141, 5.597, -11.815], [-2.19, 7.333, -11.579], [-0.08, 0.395, -11.645], [1.886, 7.425, -11.494], [-4.404, 5.478, -11.484], [-6.154, 7.498, -11.511], [-4.133, 10.416, -9.526], [-0.024, 4.49, -9.428], [-2.073, 2.966, -9.392], [-2.087, 8.802, -9.359], [2.06, 3.046, -9.391], [-4.19, 4.38, -9.258], [2.093, 7.37, -7.313], [-6.266, 7.42, -7.332], [-2.094, 7.35, -7.288], [0.013, 5.882, -7.316], [-8.336, 5.91, -7.321], [-4.206, 5.934, -7.262], [-2.087, 8.855, -5.218], [-6.262, 8.855, -5.218], [-2.087, 2.952, -5.218], [-4.174, 4.428, -5.218], [-4.174, 10.331, -5.218], [0.0, 4.428, -5.218], [-4.174, 5.904, -3.131], [-4.174, 11.807, -3.131], [0.0, 5.904, -3.131], [-2.087, 7.38, -3.131], [-6.262, 7.38, -3.131], [2.087, 7.38, -3.131], [-2.087, 8.855, -1.044], [-6.262, 8.855, -1.044], [-2.087, 2.952, -1.044], [-4.174, 4.428, -1.044], [-4.174, 10.331, -1.044], [0.0, 4.428, -1.044], [-4.174, 5.904, 1.044], [-8.349, 5.904, 1.044], [0.0, 5.904, 1.044], [-2.087, 7.38, 1.044], [-6.262, 7.38, 1.044], [2.087, 7.38, 1.044], [-2.087, 8.855, 3.131], [-6.262, 8.855, 3.131], [-2.087, 2.952, 3.131], [-4.174, 4.428, 3.131], [-4.174, 10.331, 3.131], [0.0, 4.428, 3.131], [-4.174, 5.904, 5.218], [-8.349, 5.904, 5.218], [0.0, 5.904, 5.218], [-2.087, 7.38, 5.218], [-6.262, 7.38, 5.218], [2.087, 7.38, 5.218], [-2.124, 8.904, 7.263], [-0.005, 4.395, 7.267], [-2.104, 2.942, 7.306], [-6.263, 8.834, 7.33], [-4.211, 10.368, 7.338], [-4.186, 4.43, 7.319], [-0.047, 5.942, 9.28], [-2.11, 7.399, 9.285], [-4.192, 5.913, 9.415], [2.067, 7.352, 9.391], [-6.29, 7.359, 9.442], [-4.178, 11.732, 9.534], [-0.1, 4.368, 11.29], [-2.272, 3.011, 11.385], [-6.246, 8.839, 11.533], [-4.109, 10.262, 11.616], [-2.142, 8.373, 11.667], [-4.144, 4.748, 11.727], [-6.325, 5.074, 13.237], [0.721, 5.314, 13.432], [-2.367, 5.965, 13.479], [-2.22, 1.509, 13.413], [-6.945, 7.549, 13.692], [-3.997, 7.484, 14.573], [-4.378, 3.033, 14.714], [3.83, 5.92, 14.809], [-0.927, 4.967, 15.187], [0.458, 3.97, 15.291], [0.476, 2.312, 15.334], [-2.513, 4.461, 15.352], [-0.863, 6.673, 15.404], [2.056, 4.541, 15.424], [-2.298, 1.62, 15.32], [-2.233, 7.599, 15.418], [-3.804, 5.54, 15.445], [-6.651, 4.647, 15.53], [-6.248, 7.535, 15.558], [-5.036, 9.201, 15.616], [1.735, 3.099, 16.359], [-0.925, 1.936, 16.254], [-2.186, 5.93, 16.308], [1.973, 6.074, 16.284], [0.489, 7.185, 16.307], [-2.123, 9.056, 16.294], [-2.5, 3.015, 16.289], [-5.113, 4.895, 16.311], [-6.365, 6.08, 16.479], [-3.7, 9.77, 16.538], [-4.523, 7.565, 17.475], [-7.896, 5.537, 17.197], [-0.891, 0.584, 17.338], [-3.782, 2.635, 17.406], [-5.119, 3.594, 17.502], [-0.301, 4.648, 17.561], [-2.251, 5.98, 18.026], [1.868, 3.057, 18.079], [-0.873, 2.195, 18.042], [-5.07, 5.221, 18.06], [0.412, 6.992, 18.116], [-3.702, 10.097, 18.283], [1.786, 5.964, 18.068], [-2.5, 8.895, 18.013], [-2.298, 3.149, 18.092], [-6.61, 5.983, 18.256], [-2.27, 1.586, 18.944], [-6.247, 4.372, 19.04], [-3.708, 5.735, 18.942], [0.424, 2.708, 18.973], [-2.508, 7.443, 18.928], [1.719, 4.547, 18.96], [-0.95, 6.58, 19.0], [-5.115, 9.58, 19.017], [-2.376, 4.554, 19.002], [-6.59, 7.479, 19.008], [-0.339, 0.206, 19.763], [-4.218, 2.958, 19.826], [-3.866, 7.13, 19.942], [0.354, 4.144, 19.98], [-1.002, 5.102, 20.004], [-5.209, 8.068, 19.953], [-6.224, 4.352, 20.821], [-2.252, 1.566, 20.64], [-0.926, 6.675, 20.741], [-5.077, 9.641, 20.748], [-3.739, 5.726, 20.902], [0.383, 2.612, 20.771], [-2.454, 4.495, 20.746], [-6.653, 7.426, 20.737], [-2.504, 7.466, 20.911], [1.815, 4.622, 20.755], [-2.202, 5.931, 21.683], [1.884, 3.067, 21.604], [-3.682, 10.173, 21.574], [0.482, 7.087, 21.548], [-6.693, 5.914, 21.535], [-2.377, 3.044, 21.582], [-5.1, 5.257, 21.86], [-0.904, 2.054, 21.634], [-2.507, 8.909, 21.872], [1.909, 6.029, 21.61], [-0.23, 4.52, 22.432], [-4.536, 7.627, 22.349], [-7.832, 5.507, 22.804], [-3.741, 2.602, 22.499], [-5.106, 3.573, 22.365], [-0.863, 0.586, 22.646]]}}], "notes_on_the_results": {"notes": ["at electron barriers under 0.09 eV the Fermi level is inside r²SCAN's own conduction band, whose electrons may hold the barrier up", "the search could add or remove atoms at the chemical potentials given, as if from a reservoir, and the interface energy includes what that gained; had the two crystals been their only source, with pure elements left over, the same cells would give 2.21 J/m², or less if those elements reacted in turn"]}, "run_times": ["structure search with the learned potential PET-MAD (193 atoms): 1,541 s on 16 vCPUs (AMD EPYC).", "r²SCAN relaxation in our DFT code (193 atoms): 970 s on 16 vCPUs (AMD EPYC).", "r²SCAN single point in our DFT code (193 atoms): 1,270 s on 16 vCPUs (Intel Xeon)."]}